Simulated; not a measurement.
{"formula": "MgFeTeO6", "space_group": "P312", "property": "band gap", "method": {"name": "HSE06, without phonons or spin–orbit coupling, but for the values that name the coupling", "program": "dft", "known_error": "In our tests on 44 magnetic insulators of 3d metals, HSE06 missed the measured gap, mostly an edge of absorption, by 0.7 eV on average, and was usually too wide."}, "notes": ["Whether the gap is direct is judged in the zone of the magnetic cell, which is twice as large as the crystal's primitive cell and folds its bands.", "That is with the moments along c, and is only an estimate, since a magnet's band edges may be other states in the two methods.", "The remaining notes are on the crystal's structure and ground state.", "r²SCAN+U can choose the wrong magnetic order, or give one to a crystal that really has none."], "caution": "The crystal's structure or ground state is in some doubt; see the notes after the results.", "values": {"band_gap_eV": 1.84, "gap_type": "indirect", "least_direct_gap_eV": 1.96, "band_gap_with_spin_orbit_eV": 1.84, "sizes_of_the_largest_moments_within_atomic_spheres_μB": {"Fe": 3.34, "O": 0.13}}, "structure": {"cell": {"a": 5.022, "c": 4.543}, "sites": [["Mg", "1a", 0, 0, 0], ["Fe", "1d", "1/3", "2/3", 0.5], ["Te", "1f", "2/3", "1/3", 0.5], ["O", "6l", -0.0023, 0.3539, 0.7313]], "relaxed_in": "r²SCAN+U (U = 2.5 eV on Fe)", "starting_structure": "a guess, made by putting other elements into a structure that a learned potential had relaxed, and scaling its cell"}, "ground_state": {"method": "r²SCAN+U", "program": "dft", "energy_above_hull_meV_per_atom": 101, "band_gap_eV": 0.68, "band_gap_with_spin_orbit_eV": 0.67, "magnetic_order": "antiferromagnetic"}, "notes_on_the_results": {"notes": ["Spin–orbit coupling doesn't change the gap in r²SCAN+U on this structure, and so is taken not to change HSE06's.", "The remaining notes are on the crystal's structure and ground state.", "In its magnetic order, a distortion strains the crystal by up to 2.6% and shifts atoms by up to 0.07 Å, which is averaged out in the structure that is given."]}, "run_times": {"this_property": ["HSE06 single point with band energies (18 atoms, 36 k-points, bands at 8 k-points, spin-polarised): 94 s on 16 vCPUs (AMD EPYC)."]}}